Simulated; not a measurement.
{"formula": "LaAcNi2Sb2", "space_group": "P-3m1", "property": "band gap", "method": {"name": "HSE06, without phonons or spin–orbit coupling, but for the values that name the coupling", "program": "dft", "known_error": "In our tests HSE06 closed several narrow gaps, of up to 0.3 eV, and an optical one of 0.75 eV. A zero can also be false where the real crystal has a lower symmetry."}, "structure": {"cell": {"a": 4.431, "c": 8.731}, "sites": [["La", "1a", 0, 0, 0], ["Ac", "1b", 0, 0, 0.5], ["Ni", "2d", "1/3", "2/3", 0.2439], ["Sb", "2d", "1/3", "2/3", 0.7599]], "relaxed_in": "r²SCAN", "starting_structure": "a calculated one from the Alexandria database"}, "values": {"band_gap_eV": 0.0, "band_gap_with_spin_orbit_eV": 0.0}, "ground_state": {"method": "r²SCAN", "program": "dft", "energy_above_hull_meV_per_atom": 78, "band_gap_eV": 0.0, "band_gap_with_spin_orbit_eV": 0.0, "magnetic_order": "none"}, "notes_on_the_results": {"notes": ["When HSE06 is made self-consistent with spin–orbit coupling, there is still no gap."]}, "run_times": {"this_property": ["HSE06 single point with band energies (6 atoms, 108 k-points, bands at 2 k-points): 51 s on 16 vCPUs (Intel Xeon).", "r²SCAN+SOC single point with band energies (6 atoms, 243 k-points, with a search for the band edges over many further k-points): 95 s on 16 vCPUs (Intel Xeon).", "HSE06+SOC single point (6 atoms, 108 k-points): 58 min on 32 vCPUs (Intel Xeon).", "Together these used 32 vCPU-hours."]}}